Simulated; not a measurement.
{"property": "capture of carriers at a defect's level", "host": "zinc-blende ZnTe", "formula": "ZnTe", "space_group": "F-43m", "defect": "Cl on a site of Te", "symbol": "Cl_Te", "level": "(0/-1)", "series": ["Capture at the levels of Cl_Te in zinc-blende ZnTe", "Capture at the (0/-1) level of Cl_Te in zinc-blende ZnTe, alone and with a neighbouring defect", "Capture at the (0/-1) level of defects on a site of Te in zinc-blende ZnTe", "Capture at the (0/-1) level of Cl on an anion's site, in several hosts"], "method": "Every value is calculated by DFT, and not measured, in our plane-wave PAW DFT code. Each is under its method's name: the screened hybrid HSE06; DD-r²SCAN, which is r²SCAN with a share of 1/ε∞ = 0.127 of unscreened exact exchange; the middle-range hybrid HISS; or plain r²SCAN, whose gap is too narrow. The cell has 216 sites, on r²SCAN's lattice, with one mean-value k-point and smooth cutoffs centred on 390 eV (HSE06 and HISS) and 540 eV (DD-r²SCAN and r²SCAN). The defect's runs and the band edges take large frozen cores for Te. Each charge's start came from a search of many sites, shapes and spins in r²SCAN and HSE06, on an earlier build. HSE06 relaxed those starts. To find two states that a downhill path joins, one charge's structure is then given the other charge and relaxed. Each method relaxed both states at those spins, and followed each along the line through the minima, with closed shells kept unpolarised. Lower electronic states were searched for at both minima's structures, and not at the other points. The points take a looser SCF tolerance than the default, which moved a test's energy by under 0.2 meV. Where the carrier leaves its orbital on the defect, the difference of the two curves is extended as a straight line. Levels have Kumagai and Oba's correction (Phys. Rev. B 89, 195205), and count from that method's own band edges. The ions beyond the cell are added, as a second vibration that a point charge displaces, to the relaxation energies, Huang–Rhys factors, light, barriers and cross-sections. Cross-sections follow Alkauskas, Yan and Van de Walle (Phys. Rev. B 90, 075202), on each method's anharmonic curves. All take HSE06's electron–phonon coupling with the bands within 26 meV of the edge, uncorrected for the cell's charge, and a point charge's Sommerfeld factor at HSE06's harmonic mean mass. That analysis is by our own code. There is no spin–orbit coupling, dispersion term, vibrational entropy or narrowing of the gap by vibrations.", "lab_check": {"result": "This kind missed most of the marks that were set before it was compared with measurements. Only its levels passed. The figures are HSE06's, mostly for Si, Ge and GaN, and no gate oxide or silicon nitride was checked.", "levels": "Passed in HSE06 and DD-r²SCAN, and missed in the other two. 55 of 57 were found, and missed by 0.13 eV on average (10% of the gap), and by up to 0.67. DD-r²SCAN's missed by 0.13, HISS's by 0.18 and r²SCAN's by 0.28. Differences within a host missed by 0.14 eV, which is 90% of their mean size, though those over 0.2 eV had the right sign in 93% of pairs. The only three in oxides (Ga₂O₃ and ZnO) were all about 0.4 eV too shallow (34 to 71% of their depth). HSE06's gaps of GaN and AlN are 8% too narrow, and the other hybrids' 5 to 16% too wide. Oxides' gaps may be further off.", "relaxation_energies": "Missed. 20 were too large by 0.17 eV on average (53% of the measured mean), as an offset and not a factor, and the other hybrids' were larger still. In GaN about 0.07 eV of that comes from how the measured ones are defined. Changes within a host were good to 28%, and those over 0.1 eV had the right sign in 96% of pairs. Ten phonon energies were 37% too low, largely as they leave out the ions beyond the cell.", "light": "Missed. All 16 energies were too low, by 0.45 eV on average (17%; DD-r²SCAN's missed by 12% and HISS's by 11%) and by up to 1.3 in ZnO, though changes over 0.2 eV within a host all had the right sign. Ten widths in GaN were within 11% on average, but their order was unreliable.", "cross_sections": "Missed badly. 30 of 44 got a value. The 16 that release under three times their relaxation energy were off by a median factor of 10, and by up to 10⁵. The other 14 were off by a median factor of about 6,000, and by up to 10¹⁰ or more, nearly all too low, as were all 7 at attractive centres.", "barriers": "Missed. The cross-sections' own had a value for only 11, which missed by 0.02 eV on average, or as much as their size. Of the 16 classical barriers on the curves, 8 were under 0.1 eV, and the rest were 0.12 to 2.3 eV. So a high barrier or a small cross-section here doesn't show that the real capture is slow."}, "known_error": "A random sample, of 69 levels of 25 defects, was repeated in HSE06 in a cell about twice as large, at one k-point. In gaps over 2 eV the levels moved by 0.3% of the gap on average, the relaxation energies by 1.5% of their mean and the barriers by 5% of theirs. In narrower gaps those were 1.3%, 7% and 27%, the last mostly in a few cases. Cross-sections typically moved under twofold, but at worst by over 10⁵ (in Ge). By the later, fuller set of those repeats, about one in nine distances between the minima, and one in seven Huang–Rhys factors, moved by 10% or more. Searching 26 crossings in all coordinates changed their barriers by about 20% of their mean, and lowered 5 by over 0.1 eV. In a small cell, VASP's HSE06 repeated 172 sums of the two relaxation energies to 0.3% of their mean in the wider gaps, and to 0.5% in the narrower. In one more it ended in another electronic state, and was 55% higher. A barrier that rests on an extended curve is rough. Searching 61 defects again, with three times the random moves, found a lower state at 7 of their 183 stable charges (4%).", "definitions": "Q is the mass-weighted distance along the straight line from the higher charge's minimum (x = 0) to the lower's (x = 1). A charge's relaxation energy is its energy at the other's structure above its own minimum. Its phonon energy is from the cell's curvature along Q about that minimum, and its Huang–Rhys factor counts the phonons in its relaxation. A barrier on the curves is the least classical energy at which the two states meet, with the carrier at its band's edge. Tunnelling or a crossing off the line can make a real activation energy far lower, and a repulsive centre's field adds to it. Marcus's is (released − λ)²/4λ, for the mean relaxation energy λ, where the two are within twofold. A capture is inverted if it releases more than the final charge's relaxation energy. Light's energies are vertical ones, between the level and that band's edge. They're given where they lie in the gap and both charges keep the carrier on the defect, and don't show that it glows. A width is at half height, for a Gaussian. It takes one vibration along the line for all those in the cell, and so is narrower than they would give wherever soft and stiff ones both take part. A cross-section is for direct capture by many phonons alone, into one final structure, and is the coefficient over √(3kT/m), with the density-of-states mass. It leaves out capture through excited or hydrogen-like states, other vibrations, Auger capture and light, so a real one can be far larger. The carrier is taken to be in its band, though many oxides trap holes by themselves. A host's atom between the sites, with an empty site beside it, has sometimes just swung aside by about 1 Å, with its bonds whole. A small v is a vacancy.", "notes_with_values_in_HSE06_unless_they_name_another_method": ["Some of these results are doubtful; see the notes after them."], "band_gap_eV": {"HSE06": 2.24, "DD-r²SCAN": 2.49, "HISS": 2.63, "r²SCAN": 1.8}, "level_above_valence_band_eV": {"HSE06": 1.27, "DD-r²SCAN": 1.33, "HISS": 1.5, "r²SCAN": 0.93}, "distance_between_the_minima_u½Å": {"HSE06": 16.41, "DD-r²SCAN": 16.75, "HISS": 16.52, "r²SCAN": 16.7}, "longest_move_of_an_atom_Å": {"HSE06": 1.36, "DD-r²SCAN": 1.38, "HISS": 1.36, "r²SCAN": 1.41}, "part_of_each_relaxation_energy_from_ions_beyond_the_cell_eV": 0.04, "states": [{"charge": 0, "net_spin_μB": 1, "structure_in_HSE06": "One Cl lies 0.65 Å from a 4-fold site of Te, with 4 Zn at 2.54 to 3.10 Å.", "relaxation_energy_eV": {"HSE06": 0.59, "DD-r²SCAN": 0.59, "HISS": 0.72, "r²SCAN": 0.5}, "phonon_energy_meV": {"HSE06": 10, "DD-r²SCAN": 11, "HISS": 11, "r²SCAN": 11}, "Huang_Rhys_factor": {"HSE06": 55.0, "DD-r²SCAN": 52.0, "HISS": 64.0, "r²SCAN": 44.0}}, {"charge": -1, "net_spin_μB": 0, "structure_in_HSE06": "One Zn lies between the sites, with 1 Zn at 2.41 Å, 2 Te at 2.76 to 2.77 Å and 1 Cl at 2.87 Å. One Cl lies 0.95 Å from a 4-fold site of Te, with 3 Zn at 2.38 to 2.87 Å. A 4-fold site of Zn is empty, 1.48 Å from the Zn and 3.10 Å from the Cl. Those two atoms are 2.87 Å apart.", "relaxation_is_a_rough_one_from_an_extended_curve_in": "DD-r²SCAN, HISS and r²SCAN", "relaxation_energy_eV": {"HSE06": 1.42, "DD-r²SCAN": 1.66, "HISS": 1.67, "r²SCAN": 1.56}, "phonon_energy_meV": {"HSE06": 20, "DD-r²SCAN": 21, "HISS": 21, "r²SCAN": 21}, "Huang_Rhys_factor": {"HSE06": 69.0, "DD-r²SCAN": 78.0, "HISS": 79.0, "r²SCAN": 73.0}}], "electron_capture": {"reaction": "Cl_Te(0) + e⁻ → Cl_Te(-1)", "centre": "neutral", "energy_released_eV": {"HSE06": 0.97, "DD-r²SCAN": 1.16, "HISS": 1.13, "r²SCAN": 0.87}, "absorbed_light_that_frees_the_carrier_eV": {"HSE06": 1.57, "DD-r²SCAN": 1.75, "HISS": 1.84, "r²SCAN": 1.37}, "direct_multiphonon_cross_section_at_300_K_cm²": {"HSE06": 1.4e-16, "DD-r²SCAN": 1.6e-16, "HISS": 7.6e-17, "r²SCAN": 4.7e-17}, "its_range_among_the_hybrids_in_decades": 0.3, "in_HSE06": {"coupling_eV_per_u½Å": 0.024, "coupling_taken_at": "Cl_Te(-1)", "Sommerfeld_factor_at_300_K": 1.0, "coefficient_at_300_K_cm³_per_s": 4.9e-09, "cross_section_cm²": {"150 K": 1.4e-19, "450 K": 1.2e-15}, "its_activation_energy_near_300_K_eV": 0.17}}, "hole_capture": {"reaction": "Cl_Te(-1) + h⁺ → Cl_Te(0)", "centre": "attractive", "energy_released_eV": {"HSE06": 1.27, "DD-r²SCAN": 1.33, "HISS": 1.5, "r²SCAN": 0.93}, "barrier_rests_on_an_extended_curve_in": "r²SCAN", "emitted_light_eV": {"HSE06": 0.67, "DD-r²SCAN": 0.74, "HISS": 0.78, "r²SCAN": 0.43}, "its_width_at_0_K_eV": {"HSE06": 0.15, "DD-r²SCAN": 0.15, "HISS": 0.16, "r²SCAN": 0.13}, "doubts_on_the_cross_section": "In HSE06, DD-r²SCAN, HISS and r²SCAN the curves cross close to the minimum at which the coupling was taken, where a coupling that is linear in the move vanishes, so the cross-section may be off tenfold or more, mostly by being too small. An attractive centre often captures much faster through its hydrogen-like states.", "direct_multiphonon_cross_section_at_300_K_cm²": {"HSE06": 7.3e-23, "DD-r²SCAN": "under 1e-24", "HISS": 1.6e-24, "r²SCAN": 7.3e-18}, "in_HSE06": {"coupling_eV_per_u½Å": 0.017, "coupling_taken_at": "Cl_Te(-1)", "Sommerfeld_factor_at_300_K": 7.5, "coefficient_at_300_K_cm³_per_s": 1e-15, "cross_section_cm²": {"150 K": "under 1e-24", "450 K": 3.1e-21}, "its_activation_energy_near_300_K_eV": 0.24}}, "agreement_between_methods": {"the_level_lies": {"in the gap's upper half": "HSE06, DD-r²SCAN, HISS and r²SCAN"}, "the_lower_barrier_on_the_curves_is": {"the electron's": "HSE06, DD-r²SCAN, HISS and r²SCAN"}, "the_electron's_capture_is": {"not inverted": "HSE06, DD-r²SCAN, HISS and r²SCAN"}, "the_hole's_capture_is": {"inverted": "HSE06, DD-r²SCAN, HISS and r²SCAN"}, "range_of_λ_among_the_hybrids_as_percent_of_its_mean": 17}, "atoms_in_HSE06": {"orbital_that_takes_the_carrier": "By Löwdin's projections at x = 0.5 and one k-point, which can make like atoms differ, it has 33% on Zn4 (mostly s), 17% on Zn3 (mostly s), 6% on Te4 (mostly p) and 6% on Te6 (mostly p), and 8% on the half of the atoms that is furthest from the defect.", "bonds_and_near_distances_that_change_most_Å_from_0_to_-1": ["Zn3–Zn4 4.252 → 2.413", "Te5–Zn4 2.710 → 3.838", "Zn3–Cl1 2.540 → 3.335", "Zn3–Te1 2.619 → 2.890", "Zn1–Cl1 2.539 → 2.381", "Zn2–Cl1 2.539 → 2.382"], "columns": "atom | place at x = 0, in Å from the defect's middle | move to x = 1, in Å | moments at x = 0 and 1, in μB | Bader charges likewise", "nearest_atoms": ["Cl1 | 0.00 0.00 0.00 | 0.54 0.55 0.55 | 0.08 0.00 | -0.71 -0.70", "Zn4 | -1.79 1.79 1.79 | -0.50 -0.89 -0.90 | 0.39 0.00 | 0.42 0.39", "Te1 | -0.34 -2.72 -2.72 | -0.17 0.24 0.24 | 0.00 0.00 | -0.63 -0.65", "Te2 | -3.40 -2.64 0.39 | -0.16 -0.15 -0.01 | 0.01 0.00 | -0.64 -0.65", "Te3 | -3.40 0.39 -2.64 | -0.15 -0.01 -0.15 | 0.01 0.00 | -0.64 -0.65", "Te4 | -3.44 3.44 0.41 | 0.03 -0.07 -0.04 | 0.07 0.00 | -0.64 -0.66", "Te5 | -0.41 3.44 3.44 | -0.07 -0.15 -0.15 | 0.07 0.00 | -0.64 -0.61", "Te6 | -3.44 0.41 3.44 | 0.03 -0.04 -0.07 | 0.07 0.00 | -0.64 -0.65"]}, "curves_in_HSE06": {"columns": "x | Q in u½Å | the cell's energy in eV above its own minimum, of Cl_Te(0) | of Cl_Te(-1). Brackets mark a point that the curve leaves out, as one charge's electrons are changing their state there or before it, and a dash one that wasn't obtained.", "points": ["-0.57 | -9.34 | 2.676 | (4.106)", "-0.46 | -7.54 | 1.463 | (2.905)", "-0.34 | -5.53 | 0.653 | (2.099)", "-0.22 | -3.61 | 0.234 | (1.670)", "0.00 | 0.00 | 0.000 | (1.380)", "0.10 | 1.64 | 0.028 | (1.357)", "0.20 | 3.28 | 0.090 | (1.347)", "0.30 | 4.92 | 0.153 | (1.309)", "0.40 | 6.57 | 0.191 | 1.217", "0.50 | 8.21 | 0.201 | 1.056", "0.60 | 9.85 | 0.197 | 0.832", "0.70 | 11.49 | 0.202 | 0.570", "0.80 | 13.13 | 0.242 | 0.307", "0.90 | 14.77 | 0.347 | 0.093", "1.00 | 16.41 | 0.559 | 0.000", "1.13 | 18.54 | 1.132 | 0.247", "1.19 | 19.60 | 1.643 | 0.644", "1.27 | 20.80 | (2.548) | 1.465", "1.33 | 21.85 | (3.804) | 2.680"]}, "host_crystal": {"primitive_cell_Å": ["3.0570 -3.0570 0.0000", "-3.0570 0.0000 -3.0570", "3.0570 3.0570 0.0000"], "supercell_matrix": [[-3, -6, -3], [-3, 0, 3], [-3, 0, -3]], "nearest_image_Å": 18.3, "means_over_directions_in_r²SCAN": {"optical_permittivity": 7.84, "static_permittivity": 10.5, "mean_longitudinal_optical_phonon_meV": 25}, "masses_of_one_band_and_valley_in_HSE06": {"electron": {"density_of_states": 0.12, "harmonic_mean": 0.12}, "hole": {"density_of_states": 0.73, "harmonic_mean": 0.23}}}, "notes_on_the_results": {"notes_with_values_in_HSE06_unless_they_name_another_method": ["Cl_Te(0) is never the lowest charge (a negative U), by at least 0.53 eV: +1 and -1 are equal at 1.80 eV from the valence band's edge.", "When the lowest Cl_Te(-1) was given a hole, it relaxed to a state 0.09 eV above the lowest Cl_Te(0).", "In HSE06 the relaxation energy of Cl_Te(-1) is from a calculated point that the curves leave out, where the carrier has partly spread. The extended curve passes above it, at 1.66 eV, since the spreading lowers that point and the extension can overshoot.", "In HSE06, DD-r²SCAN, HISS and r²SCAN an atom moves by over 0.6 Å, so one straight vibration describes the change only roughly."]}, "run_times": ["HSE06 relaxation and search for lower electronic states in our DFT code, 4 runs (216 atoms): 40 to 53 s each on one H100.", "HSE06 in our DFT code: both charges' relaxations, the points of both curves, and the searches for lower electronic states (216 atoms): 689 s on one H100.", "HSE06 relaxation of the perfect supercell, and band edges in the primitive cell, in our DFT code (216 atoms): 14 s on one H100.", "HSE06 electron–phonon couplings with the band edges in our DFT code (216 atoms): 395 s on one H100.", "DD-r²SCAN in our DFT code: both charges' relaxations, the points of both curves, and the searches for lower electronic states (216 atoms): 1,196 s on one H100.", "DD-r²SCAN relaxation of the perfect supercell, and band edges in the primitive cell, in our DFT code (216 atoms): 34 s on one H100.", "HISS in our DFT code: both charges' relaxations, the points of both curves, and the searches for lower electronic states (216 atoms): 775 s on one H100.", "HISS relaxation of the perfect supercell, and band edges in the primitive cell, in our DFT code (216 atoms): 25 s on one H100.", "r²SCAN in our DFT code: both charges' relaxations, the points of both curves, and the searches for lower electronic states (216 atoms): 6,859 s on 32 vCPUs (AMD EPYC 9755).", "r²SCAN relaxation of the perfect supercell, and band edges in the primitive cell, in our DFT code (216 atoms): 102 s on 32 vCPUs (AMD EPYC 9755)."]}